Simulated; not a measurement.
{"formula": "Tl3LaCe2Se6", "space_group": "C2/m", "property": "band gap", "method": {"name": "HSE06, without phonons or spin–orbit coupling", "program": "dft", "known_error": "We have no test on such magnets, and in our tests on 44 magnetic insulators of 3d metals HSE06 missed the measured gap by 0.7 eV on average."}, "notes": ["Spin–orbit coupling, which is left out, splits a partly filled f shell, and may change this gap markedly.", "Coordinates of k are in the reciprocal axes of the conventional cell.", "The remaining notes are on the crystal's structure and ground state.", "r²SCAN leaves the 4f electron of trivalent Ce at the Fermi level, which can make an insulator a metal. A partly filled 4f shell has several states in r²SCAN, and a calculation can end in one that is up to 0.1 eV per atom above the lowest.", "r²SCAN+rVV10 can choose the wrong magnetic order, or give one to a crystal that really has none."], "values": {"band_gap_eV": 2.1, "gap_type": "indirect", "valence_top_at": "zone-boundary point k = (0, 0, 0.5)", "conduction_bottom_at": "zone-boundary point k = (0.5, 0.5, −0.5)", "least_direct_gap_eV": 2.56, "least_direct_gap_at": "zone-boundary point k = (0, 0, 0.5)", "band_gap_with_spin_orbit_eV": null}, "structure": {"cell": {"a": 7.539, "b": 13.059, "c": 8.018, "beta": 108.28}, "sites": [["Tl", "2a", 0, 0, 0], ["Tl", "4g", 0, 0.3337, 0], ["La", "2d", 0, 0.5, 0.5], ["Ce", "4h", 0, 0.1667, 0.5], ["Se", "4i", 0.2349, 0, 0.713], ["Se", "8j", 0.2394, 0.3319, 0.7138]], "relaxed_in": "r²SCAN+rVV10", "starting_structure": "a calculated one from the Alexandria database"}, "ground_state": {"method": "r²SCAN+rVV10", "program": "dft", "energy_above_hull_meV_per_atom": 0, "band_gap_eV": 1.01, "band_gap_with_spin_orbit_eV": 0.94, "magnetic_order": "antiferromagnetic"}, "notes_on_the_results": {"notes": ["HSE06 with spin–orbit coupling isn't set up here for magnets. The change that the coupling makes in r²SCAN+rVV10 would leave a gap of 2.02 eV, but what it does to this partly filled shell there needn't hold in HSE06.", "The remaining notes are on the crystal's structure and ground state.", "A run with spin–orbit coupling can settle in several states, so it was started both afresh and from the saved density of a run without the coupling. The start from the density gives the values with the coupling, since it ended 197 meV per Ce atom below the fresh start, which had a gap of 0.33 eV. These starts can't rule out a still lower state. Each run that read the density was on the DFT code, and its time includes a repeat of the run that saved it."]}, "run_times": {"this_property": ["HSE06 single point with band energies, with its SCF unconverged, 2 runs (12 atoms, 3×3×3 k-mesh, bands at 5 k-points, spin-polarised): 2.4 to 3.9 min each on 16 vCPUs (Intel Xeon).", "PBEsol+U single point, 2 runs (12 atoms, 8 k-points, spin-polarised): 27 s to 2.7 min each on 4 vCPUs (Intel Xeon).", "PBEsol+U search for the lowest filling of the orbitals (12 atoms, 8 k-points, spin-polarised, light settings): 2.2 min on 4 vCPUs (Intel Xeon).", "HSE06 single point with band energies (12 atoms, 3×3×3 k-mesh, bands at 5 k-points, spin-polarised): 6.5 min on 16 vCPUs (Intel Xeon).", "Together these used 3.8 vCPU-hours."]}}